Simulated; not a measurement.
{"fragment": "CoF", "formula": "CoF", "face": "CoSi₂(110)", "about": "Part of a network of reactions for the thermal atomic layer deposition of CoSi2 on itself. The slab was cut from the crystal at rev-vdW-DF2's lattice (a = 5.349 Å), and is 7.6 Å thick, with its lowest 60% of atoms held and Co and Si outermost. In rev-vdW-DF2 its surface energy is 16% above that of the lowest face that was tried, (111), at chemical potentials midway between those of the film's equilibria with its two neighbouring solids. In rev-vdW-DF2's tests of this slab with Cl, CO and an adatom, a finer k-mesh than the energies' moved an energy of adsorption by up to 0.03 eV (1.8%), a wider cell (where the site was the same) by 0.02 eV (1.3%), and more held layers by 0.03 eV (1.8%), where the percentages are of those energies' mean size.", "method": "Plane-wave PAW DFT. rev-vdW-DF2 made the structures and vibrations, from starts that learned potentials proposed, and r²SCAN+rVV10, optB88-vdW and RPBE are single points on those structures. optB88-vdW is close kin to rev-vdW-DF2, so their agreement shows little, and RPBE has no dispersion, so it binds large fragments too weakly. A star marks what is adsorbed. Each fragment is alone in its cell on a clean face, where a film that grows is crowded and rough. Energies are electronic, with no zero-point energy unless they say so. The slab is Co30Si60, with its lowest 54 atoms held, in a cell of 1.21 nm² by 25 Å, with a dipole correction. Its k-mesh is 2×2 shifted for structures and 3×3 shifted for energies, which are extrapolated from a Gaussian smearing of 0.2 eV. Each energy had a search for lower electronic states. rev-vdW-DF2's also tested for a magnet, and the other methods have spin only where it found one. Free molecules and solids were relaxed in rev-vdW-DF2 too, in cells and meshes of their own, and each method has one cutoff for them and the slab. Atoms count as bonded within 1.22 times the sum of their covalent radii plus 0.1 Å, and hollows of different stacking aren't told apart. Wavenumbers are with the slab held still, so by the reduced mass the stretch of a bond to one of its atoms is too low, by up to about half where that atom is much the lighter.", "search": "The learned potential PET-MAD relaxed 40 starts, which were made by docking it at random sites. It then tried 16 changes to the lowest. Another learned potential relaxed 48 more starts. DFT relaxed 4 of the proposed structures.", "known_errors": ["Against 9 binding energies of H, O and small molecules on Ru, Rh and Ir, derived from measurements, the mean absolute error was 0.33 eV (29% of the mean size) in rev-vdW-DF2, 0.49 (43%) in r²SCAN+rVV10, 0.33 (29%) in optB88-vdW and 0.29 (25%) in RPBE. In rev-vdW-DF2, all of them were too strong. RPBE's error is mostly that of NH₃ and two alkanes, which it binds too weakly or not at all. In rev-vdW-DF2, 7 differences between them of over 0.2 eV (0.61 on average) were 25% off, and 100% had the right sign. So rev-vdW-DF2 missed our pass mark (0.2 eV and 25%, with differences under 50% off and 85% right in sign). Trends between faces are barely tested. No measured case had a halogen, a precursor or a large ligand, or was on Mo or a compound.", "In all 26 whole reactions that were checked against tabulated enthalpies (of metal halides, carbonyls and RuO₄), all four methods put the way from the gaseous precursor to the film too far uphill, by a mean 1.6 to 1.9 eV a molecule (47% to 57% of the mean size). Their spread doesn't show this error, and how it's shared among the steps is unknown.", "A random 75 early fragments were searched again, about three times as hard and from another seed. In rev-vdW-DF2 that found a state over 0.1 eV lower (3% of a mean formation energy) in 6 of them, by at most 0.8 eV. The larger ones among them had had about 50 to 65 starts on PET-MAD, where later ones have 112."], "first_starts_that_became_something_else_on_PET-MAD": {"Co* + F*": 25}, "formation_energy_eV": {"reaction": "Co(solid) + HF(g) → CoF* + 0.5 H2(g)", "rev-vdW-DF2": 0.01, "r²SCAN+rVV10": -0.28, "optB88-vdW": -0.05, "RPBE": -0.09, "range": "0.29 eV, 270% of their mean size (0.29 eV without RPBE)", "signs": "too near zero to tell"}, "in_rev-vdW-DF2": {"bonded": "Co to 2 Co and 4 Si", "bonds_to_the_slab_Å": {"Co1–Si(s)": [2.48, 2.48, 2.49, 2.49], "Co1–Co(s)": [2.76, 2.76]}, "own_bonds_Å": {"Co1–F2": 1.76}, "bader_charge_e": -0.14, "bader_charges_e": {"Co1": 0.46, "F2": -0.6}, "work_function_eV": {"clean": 5.09, "with_it": 5.64}, "d_band_centre_of_the_bonded_atoms_when_clean_eV": -1.17, "moment_of_the_cell_μB": 2.28, "largest_move_of_a_slab_atom_Å": 0.11, "wavenumbers_cm-1": "70 73 105 112 121 605", "poses_and_their_eV_above_it_on_the_structures_mesh": [["Co to 2 Co and 4 Si", 0.0], ["Co to 2 Co and 2 Si", 0.14], ["Co to 2 Co and 2 Si; F to 1 Co", 0.43]], "structure_Å": "Co1 0.00 0.00 1.02; F2 -0.01 -0.01 2.79; Co(s) 2.41 0.86 0.00; Co(s) -2.42 -0.85 0.00; Si(s) -1.82 1.38 0.03; Si(s) -0.56 -2.20 0.03; Si(s) 0.55 2.22 0.03; Si(s) 1.81 -1.37 0.03"}, "doubts": ["Some of these results are doubtful; see the notes after them."], "notes_on_the_results": {"doubts": ["In DFT 1 of its 4 starts didn't stay whole, and the lowest of those became Co* + F*, so this minimum may be a high and short-lived one, whose energy is no guide to how strongly the face binds it."]}, "run_times": ["a search for a fragment's poses with the learned potential PET-MAD (92 atoms): 250 s on 16 vCPUs (AMD EPYC).", "relaxations with a learned potential, and not DFT (92 atoms): 11 s on one shared H100.", "rev-vdW-DF2 relaxation of a slab, 5 runs (90 to 92 atoms): 25 to 552 s each on 16 vCPUs (AMD EPYC, Intel Xeon).", "rev-vdW-DF2 single point on a slab, with a search for lower electronic states, 3 runs (90 to 92 atoms): 59 to 470 s each on 16 vCPUs (AMD EPYC, Intel Xeon).", "r²SCAN+rVV10 single point on a slab, with a search for lower electronic states, 2 runs (90 to 92 atoms): 132 to 891 s each on 16 vCPUs (AMD EPYC, Intel Xeon).", "optB88-vdW single point on a slab, with a search for lower electronic states, 2 runs (90 to 92 atoms): 154 to 234 s each on 16 vCPUs (AMD EPYC, Intel Xeon).", "RPBE single point on a slab, with a search for lower electronic states, 2 runs (90 to 92 atoms): 38 to 359 s each on 16 vCPUs (AMD EPYC, Intel Xeon).", "rev-vdW-DF2 force constants of an adsorbate by finite differences in the DFT code (92 atoms): 461 s on 16 vCPUs (Intel Xeon)."]}